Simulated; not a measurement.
{"material": "amorphous Ho₂O₃ on InP", "family": "amorphous insulators on silicon, germanium and other cubic channels", "design": {"channel": "InP", "host": "Ho", "guest": null, "share": 0.4, "nitrogen": 0}, "what": "one periodic stack of amorphous Ho₂O₃ and InP(001), with two interfaces", "formula": "Ho54In48O93P40", "method": "A stack is periodic, with two abrupt interfaces on InP(001), and has no native oxide, interlayer, hydrogen or fixed charge. Both of the channel's faces end in In. The insulator has just enough extra anions to take the electrons of the faces' cut bonds. The insulator was melted and quenched between the faces by the learned potential PET-MAD, with every mass set to 25 u, under restraints that keep the channel whole, its back bonds free of anions, the anions apart and the film unpolarised. Then r²SCAN relaxed it for up to about eight steps at one k-point, with the channel's inner planes held, and lined up the two sides by the potentials at their atoms. The insulator's edges are medians over 6 cells of the glass alone, which PET-MAD quenched and r²SCAN relaxed. They are from PBE0 with 1/ε∞ of exact exchange, in one snapshot of PET-MAD's zero-point and 300 K vibrations. The channel's edges are HSE06's at r²SCAN's lattice, with the valence edge raised as spin–orbit coupling raises r²SCAN's. The code is our DFT code, but for the channel's lattice and spin–orbit shift and the glass's ε∞, which are VASP's.", "check_against_measurements": {"summary": "This method failed its check, against internal photoemission from one group on 12 channels and photoemission from seven groups on silicon. Between channels, a change in the insulator's conduction edge over the channel's valence edge was 0.68 eV off (root mean square), where 0.5 was allowed and predicting no change gives 0.70. A change of insulator was 0.69 eV off for electrons, against 0.64, and 0.87 for holes, against 0.92. Without silica, both were about twice as far off as predicting no change. Against internal photoemission, the conduction edges of insulators other than silica lay 0.5 eV too low on silicon, on average, and 0.5 eV too high on germanium. Barriers for holes were 0.7 eV too high on average, and Al₂O₃'s and HfO₂'s on silicon 0.9 to 2.3 eV too high. Nine of the alloy channels weren't compared, SiGe among them. The channel's gap, which the barrier for electrons subtracts, is unchecked, as are the density, the permittivity and the bonds.", "properties": {}}, "known_limit": "Where our DFT code holds a lanthanide's 4f shell in the core, it uses pslibrary's PAW files with an added f projector. That projector was set by agreement with VASP, so a repeat in VASP isn't wholly independent.", "caveats": ["The potential feels no long-range field, and it sets where the ions near the interface end up, and so the interface's dipole. Melting eight pairs again in r²SCAN moved their mean barriers by up to 0.7 eV, and the standard errors leave that out.", "A stack has a gap if r²SCAN gives it over 0.3 eV at its one k-point. The others are averaged in, and the mean is unsound if they are the majority.", "The learned potential treated Ho as Y. DFT has Ho with its 4f shell in the core, so the edges leave out any 4f levels.", "By our own rule, a cell is partly crystallised if its cations' strongest Bragg peak is over half a perfect crystal's. Glassy ones have 0.15 to 0.4 of it, and some lie between.", "The hybrid's gaps of these glasses can miss those of real films by about 2 eV either way. Silica's is 9.9 eV against a measured 8.9 (Afanas'ev and Stesmans, 2000)."], "this_stack": {"electron_barrier_ev": 2.207, "hole_barrier_ev": 1.708, "r2scan_gap_at_one_k_point_ev": 1.501}, "mean_of_all_stacks": {"electron_barrier_ev": 1.942, "hole_barrier_ev": 1.973, "percent_with_a_gap": 100.0}, "partly_crystallised": false, "strongest_bragg_peak_of_the_cations": 0.466, "mean_atom_of_the_channel_faces": {"bonds_to_insulator_anions": 2.188, "bonds_to_insulator_cations": 0.0, "bonds_along_the_face": 0.0, "share_with_under_four_bonds": 0.0}, "largest_force_left_ev_angstrom": 0.032, "quench_ps": 13.8, "structure_from_learned_potential": {"lattice_angstrom": [[11.81, 0.0, 0.0], [0.0, 11.81, 0.0], [0.0, 0.0, 33.402]], "sites_fractional": [["In", 0.9906, 0.987, 0.4414], ["In", 0.2369, 0.2226, 0.4408], ["In", 0.0288, 0.5103, 0.4533], ["In", 0.2602, 0.754, 0.4336], ["In", 0.5003, 0.9982, 0.4425], ["In", 0.7492, 0.2436, 0.4357], ["In", 0.5355, 0.5139, 0.4552], ["In", 0.7617, 0.7494, 0.4507], ["P", 0.1274, 0.3733, 0.4013], ["P", 0.3793, 0.1205, 0.3961], ["P", 0.1232, 0.8751, 0.3956], ["P", 0.3904, 0.6116, 0.4018], ["P", 0.6215, 0.3807, 0.3992], ["P", 0.8765, 0.1161, 0.3958], ["P", 0.6307, 0.8678, 0.4017], ["P", 0.8871, 0.6226, 0.4028], ["In", 0.0016, 0.2514, 0.3542], ["In", 0.2501, 0.9999, 0.3524], ["In", 0.996, 0.7454, 0.3539], ["In", 0.253, 0.4981, 0.3553], ["In", 0.502, 0.2536, 0.3537], ["In", 0.7452, 0.9942, 0.3536], ["In", 0.5026, 0.7482, 0.3551], ["In", 0.7551, 0.5052, 0.3563], ["P", 0.125, 0.125, 0.3094], ["P", 0.375, 0.375, 0.3094], ["P", 0.125, 0.625, 0.3094], ["P", 0.375, 0.875, 0.3094], ["P", 0.625, 0.125, 0.3094], ["P", 0.875, 0.375, 0.3094], ["P", 0.625, 0.625, 0.3094], ["P", 0.875, 0.875, 0.3094], ["In", 0.0, 0.0, 0.2652], ["In", 0.25, 0.25, 0.2652], ["In", 0.0, 0.5, 0.2652], ["In", 0.25, 0.75, 0.2652], ["In", 0.5, 0.0, 0.2652], ["In", 0.75, 0.25, 0.2652], ["In", 0.5, 0.5, 0.2652], ["In", 0.75, 0.75, 0.2652], ["P", 0.125, 0.375, 0.221], ["P", 0.375, 0.125, 0.221], ["P", 0.125, 0.875, 0.221], ["P", 0.375, 0.625, 0.221], ["P", 0.625, 0.375, 0.221], ["P", 0.875, 0.125, 0.221], ["P", 0.625, 0.875, 0.221], ["P", 0.875, 0.625, 0.221], ["In", 0.0, 0.25, 0.1768], ["In", 0.25, 0.0, 0.1768], ["In", 0.0, 0.75, 0.1768], ["In", 0.25, 0.5, 0.1768], ["In", 0.5, 0.25, 0.1768], ["In", 0.75, 0.0, 0.1768], ["In", 0.5, 0.75, 0.1768], ["In", 0.75, 0.5, 0.1768], ["P", 0.125, 0.125, 0.1326], ["P", 0.375, 0.375, 0.1326], ["P", 0.125, 0.625, 0.1326], ["P", 0.375, 0.875, 0.1326], ["P", 0.625, 0.125, 0.1326], ["P", 0.875, 0.375, 0.1326], ["P", 0.625, 0.625, 0.1326], ["P", 0.875, 0.875, 0.1326], ["In", 0.0032, 0.0013, 0.0872], ["In", 0.2462, 0.2509, 0.0889], ["In", 0.994, 0.5083, 0.0895], ["In", 0.2475, 0.751, 0.0849], ["In", 0.4985, 0.0049, 0.0893], ["In", 0.7446, 0.2536, 0.0901], ["In", 0.4948, 0.5052, 0.0878], ["In", 0.7463, 0.7557, 0.0889], ["P", 0.1174, 0.3808, 0.0481], ["P", 0.376, 0.1285, 0.0452], ["P", 0.1232, 0.8794, 0.0366], ["P", 0.377, 0.6293, 0.0374], ["P", 0.617, 0.3738, 0.0461], ["P", 0.8884, 0.1488, 0.048], ["P", 0.6352, 0.895, 0.0435], ["P", 0.8738, 0.6393, 0.0428], ["In", 0.9764, 0.2979, 0.9978], ["In", 0.2722, 0.9998, 0.9971], ["In", 0.9672, 0.7845, 0.9933], ["In", 0.244, 0.4864, 0.9999], ["In", 0.4711, 0.2752, 0.9994], ["In", 0.772, 0.0302, 0.0039], ["In", 0.5058, 0.7782, 0.0004], ["In", 0.7518, 0.4988, 0.0067], ["Ho", 0.4735, 0.9898, 0.5808], ["O", 0.5958, 0.7791, 0.9439], ["O", 0.906, 0.1084, 0.7799], ["Ho", 0.2238, 0.7179, 0.694], ["O", 0.1584, 0.6485, 0.5562], ["Ho", 0.8151, 0.6215, 0.8304], ["O", 0.6869, 0.533, 0.6949], ["O", 0.3533, 0.3269, 0.6379], ["O", 0.8721, 0.9355, 0.668], ["O", 0.3074, 0.6952, 0.6295], ["Ho", 0.415, 0.8223, 0.9099], ["O", 0.7614, 0.3137, 0.8061], ["Ho", 0.4892, 0.7391, 0.6327], ["Ho", 0.9456, 0.7645, 0.6423], ["Ho", 0.2181, 0.8143, 0.59], ["O", 0.42, 0.6426, 0.8969], ["Ho", 0.7485, 0.7395, 0.5623], ["O", 0.5597, 0.3734, 0.7628], ["Ho", 0.0173, 0.2474, 0.7399], ["O", 0.9252, 0.7084, 0.9389], ["Ho", 0.6082, 0.085, 0.914], ["O", 0.0975, 0.3554, 0.6942], ["O", 0.1202, 0.4611, 0.956], ["O", 0.6449, 0.083, 0.7129], ["O", 0.7607, 0.9833, 0.8858], ["O", 0.3423, 0.4362, 0.5619], ["O", 0.3189, 0.5452, 0.6956], ["O", 0.6451, 0.5024, 0.9588], ["O", 0.1519, 0.6518, 0.4706], ["O", 0.3378, 0.8468, 0.7167], ["O", 0.1068, 0.646, 0.7384], ["O", 0.257, 0.0541, 0.8181], ["O", 0.5618, 0.8121, 0.5769], ["O", 0.1221, 0.4086, 0.499], ["Ho", 0.7334, 0.4382, 0.7487], ["Ho", 0.5919, 0.5952, 0.9078], ["O", 0.0797, 0.6331, 0.6477], ["O", 0.9055, 0.4855, 0.8657], ["O", 0.9159, 0.1487, 0.6092], ["O", 0.5576, 0.2337, 0.9491], ["O", 0.9, 0.8653, 0.4763], ["O", 0.8079, 0.8603, 0.7491], ["O", 0.5812, 0.0469, 0.6306], ["O", 0.4317, 0.1573, 0.6842], ["O", 0.6741, 0.2106, 0.877], ["O", 0.1332, 0.4028, 0.6036], ["Ho", 0.7235, 0.7169, 0.7171], ["O", 0.0294, 0.2099, 0.9492], ["O", 0.7524, 0.7273, 0.6296], ["O", 0.6041, 0.1324, 0.8007], ["Ho", 0.5137, 0.2252, 0.6295], ["Ho", 0.7179, 0.9253, 0.634], ["O", 0.3295, 0.4853, 0.8082], ["Ho", 0.4709, 0.968, 0.6905], ["O", 0.8551, 0.3974, 0.9692], ["Ho", 0.004, 0.5501, 0.9164], ["O", 0.3881, 0.9078, 0.631], ["Ho", 0.7257, 0.0046, 0.5137], ["Ho", 0.9304, 0.3463, 0.8251], ["O", 0.2389, 0.4019, 0.8803], ["Ho", 0.2639, 0.2424, 0.6896], ["O", 0.3349, 0.298, 0.7489], ["Ho", 0.9832, 0.0162, 0.5686], ["Ho", 0.2497, 0.5374, 0.5169], ["O", 0.922, 0.4124, 0.7537], ["O", 0.947, 0.7325, 0.819], ["O", 0.4378, 0.6091, 0.5083], ["Ho", 0.0255, 0.7417, 0.5139], ["Ho", 0.5193, 0.1897, 0.7424], ["Ho", 0.5192, 0.4984, 0.5558], ["Ho", 0.2461, 0.0284, 0.8885], ["Ho", 0.263, 0.2993, 0.8245], ["O", 0.5175, 0.9935, 0.508], ["O", 0.46, 0.9902, 0.8844], ["O", 0.7259, 0.603, 0.7745], ["O", 0.8008, 0.9266, 0.5724], ["Ho", 0.0067, 0.2905, 0.6396], ["O", 0.1036, 0.9021, 0.5327], ["Ho", 0.198, 0.2851, 0.9295], ["Ho", 0.7725, 0.8217, 0.9186], ["O", 0.4259, 0.2285, 0.8394], ["O", 0.3619, 0.8735, 0.4639], ["O", 0.676, 0.8143, 0.5034], ["Ho", 0.0077, 0.5295, 0.5852], ["Ho", 0.7849, 0.2327, 0.5766], ["O", 0.2606, 0.8414, 0.8778], ["O", 0.3361, 0.8933, 0.5479], ["Ho", 0.2343, 0.9663, 0.7531], ["O", 0.3329, 0.183, 0.4917], ["O", 0.0712, 0.9039, 0.6177], ["Ho", 0.3938, 0.4657, 0.749], ["O", 0.8969, 0.6833, 0.7021], ["Ho", 0.9262, 0.0857, 0.9168], ["O", 0.639, 0.1305, 0.4651], ["Ho", 0.0625, 0.0882, 0.8237], ["Ho", 0.9867, 0.7887, 0.7548], ["Ho", 0.2485, 0.261, 0.5836], ["O", 0.0948, 0.9056, 0.7956], ["O", 0.6299, 0.441, 0.8777], ["O", 0.1566, 0.1726, 0.6378], ["O", 0.596, 0.8272, 0.6799], ["Ho", 0.3049, 0.5065, 0.6299], ["O", 0.3794, 0.8747, 0.972], ["Ho", 0.813, 0.0322, 0.7245], ["Ho", 0.7698, 0.1156, 0.8277], ["O", 0.8784, 0.1195, 0.5244], ["Ho", 0.4802, 0.8034, 0.5119], ["O", 0.7048, 0.5542, 0.5629], ["O", 0.3332, 0.3542, 0.9749], ["O", 0.1064, 0.1101, 0.4659], ["O", 0.0514, 0.9763, 0.882], ["Ho", 0.0858, 0.8089, 0.8534], ["O", 0.1183, 0.6379, 0.8787], ["O", 0.9003, 0.368, 0.5538], ["O", 0.4194, 0.0344, 0.7557], ["O", 0.172, 0.1877, 0.8737], ["O", 0.9342, 0.7077, 0.5742], ["O", 0.6453, 0.1342, 0.5527], ["O", 0.1565, 0.1119, 0.7227], ["Ho", 0.4435, 0.0555, 0.8204], ["O", 0.7176, 0.6975, 0.8768], ["O", 0.7635, 0.1301, 0.9526], ["O", 0.4161, 0.1701, 0.5747], ["O", 0.9196, 0.1824, 0.8609], ["O", 0.9316, 0.5802, 0.5027], ["Ho", 0.0042, 0.2571, 0.5084], ["O", 0.5793, 0.3847, 0.5058], ["O", 0.6849, 0.5928, 0.4703], ["O", 0.0876, 0.2676, 0.8011], ["Ho", 0.0101, 0.5307, 0.7019], ["O", 0.9034, 0.4606, 0.6382], ["O", 0.0979, 0.8759, 0.7079], ["Ho", 0.5853, 0.3206, 0.8309], ["Ho", 0.7166, 0.5101, 0.6321], ["O", 0.5055, 0.5571, 0.6178], ["Ho", 0.5143, 0.2014, 0.5121], ["O", 0.658, 0.3365, 0.6131], ["O", 0.1289, 0.1457, 0.5485], ["Ho", 0.281, 0.5659, 0.8637], ["Ho", 0.2342, 0.0225, 0.5103], ["O", 0.2588, 0.1, 0.9477], ["O", 0.9332, 0.1606, 0.6922], ["Ho", 0.7014, 0.3372, 0.9279], ["Ho", 0.0556, 0.026, 0.6698], ["O", 0.8724, 0.9202, 0.9686], ["Ho", 0.7845, 0.4703, 0.5079], ["O", 0.8659, 0.337, 0.4699]]}, "structure_after_r2scan": {"lattice_angstrom": [[11.81, 0.0, 0.0], [0.0, 11.81, 0.0], [0.0, 0.0, 33.402]], "sites_fractional": [["In", 0.9897, 0.9822, 0.4436], ["In", 0.2308, 0.2197, 0.4413], ["In", 0.0195, 0.5081, 0.4546], ["In", 0.2584, 0.749, 0.4361], ["In", 0.4953, 0.9958, 0.444], ["In", 0.7509, 0.2402, 0.4376], ["In", 0.5402, 0.5, 0.4508], ["In", 0.7578, 0.746, 0.4532], ["P", 0.1244, 0.3732, 0.4021], ["P", 0.3765, 0.1194, 0.3968], ["P", 0.1238, 0.8721, 0.3967], ["P", 0.3893, 0.6075, 0.4027], ["P", 0.6273, 0.3726, 0.3968], ["P", 0.8774, 0.1126, 0.3969], ["P", 0.6295, 0.868, 0.4028], ["P", 0.8834, 0.6229, 0.4032], ["In", 0.0006, 0.25, 0.3552], ["In", 0.2488, 0.998, 0.3532], ["In", 0.9952, 0.7445, 0.3547], ["In", 0.2513, 0.4958, 0.356], ["In", 0.4989, 0.2497, 0.3537], ["In", 0.7442, 0.993, 0.3545], ["In", 0.5023, 0.7476, 0.3565], ["In", 0.7567, 0.5056, 0.3561], ["P", 0.125, 0.125, 0.3094], ["P", 0.375, 0.375, 0.3094], ["P", 0.125, 0.625, 0.3094], ["P", 0.375, 0.875, 0.3094], ["P", 0.625, 0.125, 0.3094], ["P", 0.875, 0.375, 0.3094], ["P", 0.625, 0.625, 0.3094], ["P", 0.875, 0.875, 0.3094], ["In", 0.0, 0.0, 0.2652], ["In", 0.25, 0.25, 0.2652], ["In", 0.0, 0.5, 0.2652], ["In", 0.25, 0.75, 0.2652], ["In", 0.5, 0.0, 0.2652], ["In", 0.75, 0.25, 0.2652], ["In", 0.5, 0.5, 0.2652], ["In", 0.75, 0.75, 0.2652], ["P", 0.125, 0.375, 0.221], ["P", 0.375, 0.125, 0.221], ["P", 0.125, 0.875, 0.221], ["P", 0.375, 0.625, 0.221], ["P", 0.625, 0.375, 0.221], ["P", 0.875, 0.125, 0.221], ["P", 0.625, 0.875, 0.221], ["P", 0.875, 0.625, 0.221], ["In", 0.0, 0.25, 0.1768], ["In", 0.25, 0.0, 0.1768], ["In", 0.0, 0.75, 0.1768], ["In", 0.25, 0.5, 0.1768], ["In", 0.5, 0.25, 0.1768], ["In", 0.75, 0.0, 0.1768], ["In", 0.5, 0.75, 0.1768], ["In", 0.75, 0.5, 0.1768], ["P", 0.125, 0.125, 0.1326], ["P", 0.375, 0.375, 0.1326], ["P", 0.125, 0.625, 0.1326], ["P", 0.375, 0.875, 0.1326], ["P", 0.625, 0.125, 0.1326], ["P", 0.875, 0.375, 0.1326], ["P", 0.625, 0.625, 0.1326], ["P", 0.875, 0.875, 0.1326], ["In", 0.0017, 0.0026, 0.0862], ["In", 0.2459, 0.2506, 0.0884], ["In", 0.9926, 0.5091, 0.0887], ["In", 0.2468, 0.7512, 0.0837], ["In", 0.4984, 0.0048, 0.0884], ["In", 0.745, 0.2528, 0.0891], ["In", 0.4938, 0.5057, 0.0868], ["In", 0.7461, 0.7557, 0.0877], ["P", 0.1142, 0.3787, 0.0471], ["P", 0.374, 0.1276, 0.0436], ["P", 0.1194, 0.8788, 0.0345], ["P", 0.3752, 0.6293, 0.0349], ["P", 0.6131, 0.3711, 0.0448], ["P", 0.8899, 0.1515, 0.0457], ["P", 0.6347, 0.8963, 0.0412], ["P", 0.8709, 0.6377, 0.0401], ["In", 0.9746, 0.3046, 0.9939], ["In", 0.2688, 0.9994, 0.995], ["In", 0.9622, 0.7843, 0.99], ["In", 0.2375, 0.4841, 0.9979], ["In", 0.4657, 0.275, 0.9971], ["In", 0.7726, 0.0319, 0.0015], ["In", 0.5036, 0.7813, 0.9973], ["In", 0.745, 0.4966, 0.0043], ["Ho", 0.4659, 0.9894, 0.5808], ["O", 0.5931, 0.782, 0.9403], ["O", 0.8981, 0.107, 0.7786], ["Ho", 0.2165, 0.7149, 0.6936], ["O", 0.1502, 0.6523, 0.5583], ["Ho", 0.8138, 0.6216, 0.8284], ["O", 0.6856, 0.5321, 0.6938], ["O", 0.349, 0.3243, 0.6384], ["O", 0.8642, 0.9398, 0.6669], ["O", 0.2981, 0.6944, 0.6301], ["Ho", 0.4097, 0.8242, 0.9072], ["O", 0.7542, 0.3129, 0.8047], ["Ho", 0.4793, 0.7405, 0.6331], ["Ho", 0.9393, 0.773, 0.6443], ["Ho", 0.2147, 0.8184, 0.5912], ["O", 0.4192, 0.6462, 0.8922], ["Ho", 0.7429, 0.7407, 0.5642], ["O", 0.5532, 0.3726, 0.7615], ["Ho", 0.0103, 0.2466, 0.7387], ["O", 0.9231, 0.7096, 0.9345], ["Ho", 0.6045, 0.0842, 0.9122], ["O", 0.0911, 0.3545, 0.6941], ["O", 0.1087, 0.4565, 0.9545], ["O", 0.6371, 0.0776, 0.7122], ["O", 0.7547, 0.9844, 0.883], ["O", 0.3373, 0.4354, 0.5626], ["O", 0.318, 0.5464, 0.6958], ["O", 0.638, 0.5018, 0.9561], ["O", 0.1461, 0.6518, 0.4728], ["O", 0.3275, 0.8475, 0.7153], ["O", 0.099, 0.6445, 0.7374], ["O", 0.2489, 0.0552, 0.8166], ["O", 0.5567, 0.814, 0.579], ["O", 0.1112, 0.4107, 0.5002], ["Ho", 0.7259, 0.4392, 0.748], ["Ho", 0.5893, 0.5963, 0.9051], ["O", 0.0701, 0.634, 0.648], ["O", 0.9057, 0.487, 0.8619], ["O", 0.917, 0.1473, 0.6092], ["O", 0.5517, 0.2328, 0.9466], ["O", 0.8977, 0.8603, 0.4772], ["O", 0.8044, 0.8594, 0.7463], ["O", 0.5713, 0.0453, 0.6305], ["O", 0.425, 0.1545, 0.6837], ["O", 0.6658, 0.2101, 0.8749], ["O", 0.128, 0.4035, 0.604], ["Ho", 0.7197, 0.7155, 0.7152], ["O", 0.0228, 0.2106, 0.9458], ["O", 0.7509, 0.733, 0.6309], ["O", 0.5964, 0.1317, 0.7993], ["Ho", 0.5077, 0.2218, 0.6295], ["Ho", 0.7071, 0.9236, 0.6349], ["O", 0.3199, 0.481, 0.807], ["Ho", 0.4623, 0.9669, 0.6903], ["O", 0.8453, 0.3945, 0.9661], ["Ho", 0.0016, 0.552, 0.9127], ["O", 0.379, 0.9059, 0.6302], ["Ho", 0.7159, 0.0061, 0.5154], ["Ho", 0.9229, 0.3438, 0.8232], ["O", 0.2336, 0.4019, 0.8796], ["Ho", 0.2576, 0.2407, 0.6894], ["O", 0.3292, 0.2959, 0.7477], ["Ho", 0.9728, 0.0128, 0.5686], ["Ho", 0.2392, 0.5394, 0.5197], ["O", 0.9136, 0.4105, 0.7522], ["O", 0.9429, 0.7341, 0.8173], ["O", 0.4175, 0.622, 0.5142], ["Ho", 0.0198, 0.7409, 0.5159], ["Ho", 0.5126, 0.1866, 0.7415], ["Ho", 0.5083, 0.5076, 0.5534], ["Ho", 0.238, 0.0294, 0.8866], ["Ho", 0.2537, 0.2992, 0.824], ["O", 0.513, 0.9955, 0.5095], ["O", 0.4552, 0.9915, 0.8823], ["O", 0.7247, 0.6038, 0.7725], ["O", 0.7912, 0.9293, 0.5736], ["Ho", 0.0028, 0.2918, 0.6395], ["O", 0.0951, 0.905, 0.5324], ["Ho", 0.1915, 0.2833, 0.928], ["Ho", 0.7672, 0.823, 0.9158], ["O", 0.4178, 0.2299, 0.836], ["O", 0.3661, 0.8672, 0.4636], ["O", 0.6703, 0.8138, 0.5052], ["Ho", 0.0132, 0.5443, 0.5935], ["Ho", 0.779, 0.2268, 0.579], ["O", 0.2546, 0.8447, 0.8762], ["O", 0.3286, 0.8955, 0.548], ["Ho", 0.2273, 0.9666, 0.7521], ["O", 0.3288, 0.1816, 0.4918], ["O", 0.0653, 0.9065, 0.6173], ["Ho", 0.3872, 0.4613, 0.7489], ["O", 0.8926, 0.6835, 0.7016], ["Ho", 0.9203, 0.0862, 0.9144], ["O", 0.6357, 0.1331, 0.4673], ["Ho", 0.0555, 0.0882, 0.822], ["Ho", 0.981, 0.7885, 0.7535], ["Ho", 0.2434, 0.2637, 0.5849], ["O", 0.0897, 0.905, 0.7938], ["O", 0.6225, 0.4402, 0.8757], ["O", 0.152, 0.1746, 0.6378], ["O", 0.5866, 0.8257, 0.6792], ["Ho", 0.3134, 0.5053, 0.6308], ["O", 0.3742, 0.8736, 0.9688], ["Ho", 0.807, 0.0317, 0.7236], ["Ho", 0.7621, 0.1153, 0.8262], ["O", 0.8706, 0.1171, 0.5246], ["Ho", 0.4732, 0.8036, 0.5137], ["O", 0.6963, 0.5555, 0.564], ["O", 0.3265, 0.3523, 0.9724], ["O", 0.1024, 0.1084, 0.4671], ["O", 0.0466, 0.978, 0.8795], ["Ho", 0.0815, 0.8104, 0.8517], ["O", 0.1174, 0.6386, 0.8762], ["O", 0.8842, 0.3598, 0.5535], ["O", 0.4113, 0.0338, 0.7547], ["O", 0.1648, 0.189, 0.8718], ["O", 0.9277, 0.712, 0.5754], ["O", 0.6378, 0.137, 0.5538], ["O", 0.1488, 0.1101, 0.7214], ["Ho", 0.435, 0.0577, 0.8194], ["O", 0.7181, 0.6947, 0.875], ["O", 0.7583, 0.1291, 0.9497], ["O", 0.4093, 0.1693, 0.5749], ["O", 0.9125, 0.1819, 0.8587], ["O", 0.9174, 0.5871, 0.5011], ["Ho", 0.9948, 0.2598, 0.5115], ["O", 0.5646, 0.3873, 0.5045], ["O", 0.6773, 0.5889, 0.4711], ["O", 0.08, 0.2654, 0.7995], ["Ho", 0.0004, 0.5289, 0.7027], ["O", 0.8989, 0.4599, 0.6394], ["O", 0.0869, 0.8731, 0.7052], ["Ho", 0.5789, 0.319, 0.8292], ["Ho", 0.7127, 0.5024, 0.6313], ["O", 0.4962, 0.5574, 0.6171], ["Ho", 0.5073, 0.2019, 0.5131], ["O", 0.658, 0.3293, 0.6168], ["O", 0.122, 0.1487, 0.5496], ["Ho", 0.2782, 0.564, 0.8622], ["Ho", 0.2235, 0.0301, 0.5135], ["O", 0.2525, 0.1005, 0.9457], ["O", 0.9264, 0.1604, 0.6915], ["Ho", 0.6923, 0.337, 0.9261], ["Ho", 0.0478, 0.0291, 0.6686], ["O", 0.8682, 0.9204, 0.9648], ["Ho", 0.7809, 0.4714, 0.5104], ["O", 0.8641, 0.3419, 0.4704]]}, "definitions": "The barrier for holes is the channel's valence edge less the insulator's, and that for electrons is the insulator's conduction edge less the channel's. By our own rule, the glass's valence edge passes over one filled level for every 20 anions, which in oxides usually puts it 0.2 to 0.7 eV under the highest, and with nitrogen can put it further. Its conduction edge passes over up to as many empty levels that are spread over fewer than ten atoms.", "run_times": ["r²SCAN and HSE06 on the channel's crystal in our DFT code (8 atoms): 28 s on 16 vCPUs (AMD EPYC).", "melt, quench and vibrations of the glass with PET-MAD, 6 runs (95 atoms): 888 to 1,069 s each on 4 vCPUs (Intel Xeon).", "r²SCAN relaxation of the glass in our DFT code, 6 runs (95 atoms): 86 to 418 s each on 16 vCPUs (AMD EPYC).", "levels of the glass in our DFT code, once with HSE06 and twice with dielectric-dependent PBE0, 6 runs (95 atoms): 182 to 625 s each on 16 vCPUs (AMD EPYC, Intel Xeon).", "melt and quench of the insulator on the channel with PET-MAD, 10 runs (235 atoms): 545 to 1,820 s each on 16 vCPUs (AMD EPYC, Intel Xeon).", "r²SCAN relaxation of the stack in our DFT code, 10 runs (235 atoms): 311 to 745 s each on 16 vCPUs (AMD EPYC, Intel Xeon)."]}